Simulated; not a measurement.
{"formula": "Li2Sc2NiPdPb2", "space_group": "P-4m2", "property": "relaxed structure and formation energy", "method": {"name": "r²SCAN", "program": "dft", "known_error": "On alloys and other crystals with few anions or none in our tests, it missed measured formation enthalpies by 0.05 eV per atom and volumes by 1.5% on average. Its competing phases and elements may have used any of our builds. Put on one zero, their energies agreed within 0.13 meV per atom in nine of ten, but about one magnetic run in fifty ended in another state."}, "notes": ["A learned potential took the relaxation's first steps, and DFT finished it. No distortion of lower symmetry was looked for, except any that an order of spins or orbitals brings, so the crystal may be unstable against one.", "The values with spin–orbit coupling rest on a further run, with no atom moved. All the others leave it out.", "The hull is built from a list of measured and predicted phases of these elements, in the same method. Most of those were relaxed by a learned potential and then loosely by DFT, which in a few left the potential's cell as it was.", "In our tests the cohesive energies of 22 transition metals missed by 0.4 eV per atom on average, and a compound carries its elements' errors in proportion.", "Without spin–orbit coupling, which lowers free atoms of Tl, Pb, Bi and Po, the cohesive energy is too high.", "A label such as Li1 counts that element's sites, in the structure's order.", "Our list of phases has no other structure of this formula, so none was compared.", "Without spin–orbit coupling, the gap in r²SCAN of a compound of Pb, Bi or Po can be far wider than the real one, as it is in PbTe and Bi₂Te₃."], "caution": "Some of these results are doubtful; see the notes after them.", "values": {"formation_energy_eV_per_atom": -0.553, "energy_above_hull_meV_per_atom": 3, "cohesive_energy_eV_per_atom": 3.75, "band_gap_eV": 0.26, "gap_is_direct": false, "least_direct_gap_eV": 0.46, "density_g_per_cm3": 8.3, "volume_Å3_per_atom": 17.09, "magnetic_order": "none", "formation_energy_with_spin_orbit_eV_per_atom": -0.552, "band_gap_with_spin_orbit_eV": 0.26, "least_direct_gap_with_spin_orbit_eV": 0.46, "dimensions_of_bonding": 3, "is_polar": false, "nearest_neighbours_Å": {"Li–Pb": 2.77, "Ni–Pb": 2.77, "Li–Sc": 2.79, "Sc–Pd": 2.83}, "neighbours": {"Li1": "4 Pb at 2.77 Å, 4 Sc at 2.79 Å, 4 Ni at 3.24 Å and 2 Pd at 3.26 Å", "Li2": "4 Sc at 2.83 Å, 4 Pb at 2.85 Å, 4 Pd at 3.24 Å and 2 Ni at 3.26 Å", "Sc": "4 Li (2 at 2.79 and 2 at 2.83 Å), 2 Ni at 2.79 Å, 2 Pd at 2.83 Å and 6 Pb (1 at 3.16, 4 at 3.24 and 1 at 3.37 Å)", "Ni": "4 Pb at 2.77 Å, 4 Sc at 2.79 Å and 6 Li (4 at 3.24 and 2 at 3.26 Å)", "Pd": "4 Sc at 2.83 Å, 4 Pb at 2.85 Å and 6 Li (4 at 3.24 and 2 at 3.26 Å)", "Pb": "4 Li (2 at 2.77 and 2 at 2.85 Å), 2 Ni at 2.77 Å, 2 Pd at 2.85 Å and 6 Sc (1 at 3.16, 4 at 3.24 and 1 at 3.37 Å)"}, "lowest_mixture_of_other_formulas": [{"formula": "Sc2Pd2Pb", "space_group": "P4/mbm", "share_of_atoms": 0.312, "formation_energy_eV_per_atom": -0.809, "structure_is_by_analogy": true}, {"formula": "ScNi2", "space_group": "Fd-3m", "share_of_atoms": 0.188, "formation_energy_eV_per_atom": -0.488, "structure_is_from": "the Materials Project"}, {"formula": "LiScPb", "space_group": "P6_3/mmc", "share_of_atoms": 0.188, "formation_energy_eV_per_atom": -0.543, "structure_is_from": "OQMD"}, {"formula": "LiPb", "space_group": "Pm-3m", "share_of_atoms": 0.172, "formation_energy_eV_per_atom": -0.319, "structure_is_from": "the Materials Project"}, {"formula": "Li13Pb5", "space_group": "P-3m1", "share_of_atoms": 0.141, "formation_energy_eV_per_atom": -0.393, "structure_is_by_analogy": true}], "energy_above_that_mixture_meV_per_atom": 3}, "structure": {"cell": {"a": 4.576, "c": 6.527}, "sites": [["Li", "1a", 0, 0, 0], ["Li", "1c", 0.5, 0.5, 0.5], ["Sc", "2g", 0, 0.5, 0.2436], ["Ni", "1b", 0.5, 0.5, 0], ["Pd", "1d", 0, 0, 0.5], ["Pb", "2g", 0, 0.5, 0.7599]], "relaxed_in": "r²SCAN", "before_relaxation": {"source": "a calculated one from the Open Quantum Materials Database", "space_group": "P-4m2", "cell": {"a": 4.604, "c": 6.53}, "sites": [["Li", "1a", 0, 0, 0], ["Li", "1c", 0.5, 0.5, 0.5], ["Sc", "2g", 0, 0.5, 0.2433], ["Ni", "1b", 0.5, 0.5, 0], ["Pd", "1d", 0, 0, 0.5], ["Pb", "2g", 0, 0.5, 0.7588]]}}, "notes_on_the_results": {"notes": ["With a gap as narrow as this crystal's, r²SCAN can put the wrong valley lowest, as it does in Ge.", "The formation energy is relative to bcc Li, hcp Sc (ferromagnetic in r²SCAN, unlike the real metal; the moments lower that metal by about 40 meV per Sc atom), ferromagnetic fcc Ni, fcc Pd (ferromagnetic in r²SCAN, unlike the real metal; the moments lower that metal by about 10 meV per Pd atom) and fcc Pb.", "No moments survive from a start with parallel spins.", "The band gap is indirect, from a point near k = (0.19, 0, 0) to M. The least direct gap lies at Γ. Here k is in the reciprocal axes of the conventional cell.", "Spin–orbit coupling changes the gap by at most a third, and on average narrows the direct gaps by under a third of the least one, so the bands are taken not to be inverted by it."]}, "run_times": {"relaxation_and_ground_state": ["The learned potential PET-OMat, first guess at the structure, which DFT may not use (8 atoms): 8 s on 4 vCPUs (AMD EPYC).", "r²SCAN single point, 5 runs (8 atoms): from 9 s (96 k-points) to 19 s (256 k-points) on 4 vCPUs (Intel Xeon), summing to 67 s.", "r²SCAN relaxation (8 atoms, 150 k-points, 5 steps): 24 s on 4 vCPUs (Intel Xeon).", "r²SCAN single point with band energies, 2 runs (8 atoms, 150 k-points): 19 s (bands at 38 k-points) and 28 s (bands at 109 k-points) on 4 vCPUs (Intel Xeon).", "r²SCAN+SOC single point with band energies (8 atoms, 96 k-points, bands at 11 k-points): 29 s on 4 vCPUs (Intel Xeon).", "r²SCAN+SOC single point with band energies (8 atoms, 96 k-points, with a search for the band edges over many further k-points): 12 s on 16 vCPUs (Intel Xeon).", "Together these used 15 vCPU-minutes."]}}